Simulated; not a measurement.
{"formula": "Rb2AgF4", "space_group": "I4/mmm", "property": "magnetic ground state among collinear orders", "method": {"name": "r²SCAN", "program": "dft", "known_error": "On oxides and halides that come out as metals without a U in our tests, it told rightly whether a magnet has a net moment or is an antiferromagnet in 25 of 44, and gave moments to 32 of 38 that have no magnetic order. Its competing phases and elements may have used any of our builds. Put on one zero, their energies agreed within 0.13 meV per atom in nine of ten, but about one magnetic run in fifty ended in another state."}, "notes": ["The moments are spins alone, and a site's is that within a sphere whose radius is about 0.4 of its atom's shortest bond.", "A label such as F1 counts that element's sites, in the structure's order.", "Without a U, r²SCAN can turn an insulating oxide or halide with moments into a metal.", "r²SCAN can give a metal moments that are too large, or that the real one lacks, and can choose the wrong order."], "caution": "Some of these results are doubtful; see the notes after them.", "structure": {"cell": {"a": 4.416, "c": 13.635}, "sites": [["Rb", "4e", 0, 0, 0.3589], ["Ag", "2a", 0, 0, 0], ["F", "4c", 0, 0.5, 0], ["F", "4e", 0, 0, 0.1576]], "relaxed_in": "r²SCAN", "starting_structure": "a calculated one, made by putting other elements into a structure from the Materials Project or the Crystallography Open Database and relaxing it with the learned potential PET-OMat"}, "values": {"magnetic_order": "ferromagnetic", "kind_of_order_is_decided_in_this_method": false, "net_moment_μB_per_formula_unit": 0.99, "magnetisation_T": 0.087, "site_moments_μB": {"Ag": 0.56, "F1": 0.11, "F2": 0.1}, "spin_polarisation_at_fermi_level_percent": -72, "list_of_orders": [{"order": "parallel spins", "energy_meV_per_magnetic_atom": 0}, {"order": "spins opposed in none of the Ag–Ag pairs at 4.42 Å and all at 7.50 Å", "energy_meV_per_magnetic_atom": 0.0}, {"order": "spins opposed in 1/4 of the Ag–Ag pairs at 4.42 Å and 3/4 at 7.50 Å", "energy_meV_per_magnetic_atom": 1.1}, {"order": "spins opposed in half of the Ag–Ag pairs at 4.42 Å and half at 7.50 Å (0.4 μB on Ag)", "energy_meV_per_magnetic_atom": 41}, {"order": "spins opposed in all of the Ag–Ag pairs at 4.42 Å and half at 7.50 Å (0.3 μB on Ag)", "energy_meV_per_magnetic_atom": 68}]}, "ground_state": {"method": "r²SCAN", "program": "dft", "energy_above_hull_meV_per_atom": 4}, "notes_on_the_results": {"notes": ["By their coarse meshes of k-points, the list's energies can be several meV off.", "The polarisation is averaged over about 0.1 eV, and is negative since it favours the minority spin.", "Learned potentials relaxed some other structures of this formula and put them higher, and DFT didn't calculate them, so one may still be lower.", "The magnetic order is undecided, since the lowest states are too close to rank with confidence. One of them has opposed spins and no net moment, and the values are for another. The pairs that F bridges at over 140° are Ag–F–Ag at 4.42 Å (180°).", "This is the lowest state found from six collinear starts. The list's distances and energies, per Ag, are from rougher runs with fewer k-points, on the structure relaxed from parallel spins. With the full k-points, and relaxed only where that promised a gain, the best other state lies within 0.1 meV per Ag of it. The list leaves out the state without moments, which lies at +68.", "The Ag ions lie on a symmetry axis and, by a rough count from the net moment, may have their d level partly filled, and no run started from a Jahn–Teller distortion that alternates from ion to ion. So r²SCAN could have missed a gap that needs such a distortion, or an order of the orbitals or charges.", "The majority spin has a gap of 3.72 eV, with the Fermi level within 0.05 eV of its lower edge."]}}